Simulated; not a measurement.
{"formula": "ZrIrPdCu", "space_group": "Pmmm", "property": "Mössbauer parameters", "of": {"nucleus": "193Ir"}, "method": {"name": "r²SCAN", "program": "dft", "known_error": "These runs use's own PAW data, which differ from the ground state's."}, "notes": ["Spin–orbit coupling is left out, which can move the gradients at and beside Ir. In our tests it moved some heavy elements' by next to nothing, and Bi's in Bi₂Se₃ by over half."], "values": {"sites": {"Ir": {"isomer_shift_mm_per_s": 0.66, "quadrupole_splitting_mm_per_s": -3.45, "Vzz_1e21_V_per_m2": -21.4, "asymmetry": 0.54, "Vzz_axis": "along c"}}}, "structure": {"cell": {"a": 3.701, "b": 3.949, "c": 4.164}, "sites": [["Zr", "1a", 0, 0, 0], ["Ir", "1f", 0.5, 0.5, 0], ["Pd", "1d", 0.5, 0, 0.5], ["Cu", "1g", 0, 0.5, 0.5]], "relaxed_in": "r²SCAN", "starting_structure": "a calculated one from the Alexandria database"}, "ground_state": {"method": "r²SCAN", "program": "dft", "energy_above_hull_meV_per_atom": 43, "magnetic_order": "none"}, "notes_on_the_results": {"notes": ["The parameters are for atoms at rest. Velocities are for the γ ray of 73 keV. The splitting has the sign of eQVzz, for the ground level's tabulated quadrupole moment Q of +751 mb (Stone, IAEA, INDC(NDS)-0833, 2021).", "By Löwdin's projections in the DFT code, Ir's d orbitals hold 8.17 electrons, and dxy + dx²−y² − (dxz + dyz)/2 − dz² is −0.02, with z along the axis of Vzz. These counts move charge from anions to cations, so they compare only between sites with like neighbours, and to about 0.03 electron. A positive imbalance makes Vzz more positive, but uneven p orbitals, which aren't counted, often outweigh it.", "The isomer shift is against Ir metal, from the density at the nucleus by a straight line that is fitted to the measured shifts of 7 sites. So few sites make the known error itself unsure, and five of them are complex ions, which we calculated in salts of our own choice."]}, "run_times": {"this_property": ["r²SCAN single point with electric field gradients (4 atoms, 15,960 k-points): 2.4 min on 4 vCPUs (Intel Xeon).", "r²SCAN single point with electric field gradients on a coarser k-mesh as a check (4 atoms, 6,240 k-points): 82 s on 4 vCPUs (Intel Xeon).", "r²SCAN single point (4 atoms, 3,432 k-points): 34 s on 4 vCPUs (AMD EPYC).", "Together these used 17 vCPU-minutes."]}}